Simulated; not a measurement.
{"formula": "Rb2PtCl6", "space_group": "Fm-3m", "property": "Seebeck coefficient against doping and temperature", "of": {"carriers": "holes"}, "method": {"name": "Boltzmann equation at a constant relaxation time, on HSE06's bands with spin–orbit coupling", "program": "The DFT code and BoltzTraP2 26.3.1", "known_error": "In our only tests with gaps over 1 eV in r²SCAN, on three oxides and TiCoSb, whose gaps reach 2.2 eV, it fell short of all 14 measured coefficients, typically by a third. Our tests had bands that were fitted to HSE06's levels at fewer k-points."}, "notes": ["Each mass is that of one parabolic band with as many holes and the same conductivity or Seebeck coefficient.", "While one sign of carrier conducts, the coefficient depends on how the relaxation time changes with energy, and not on its length. The second set of values has scattering in proportion to the density of states, which in doped crystals missed measurements by more, nearly always falling short, and sometimes had the wrong sign.", "Doping only moves the Fermi level in the static crystal's bands, which is crude at 10²¹ per cm³. Phonon drag and polarons are left out, and whether the crystal can be so doped or so heated isn't calculated.", "The remaining notes are on the crystal's structure and ground state.", "In our tests on compounds of Rh, Ir, Pd, Pt or Au with oxygen or a halogen, the gap in r²SCAN+rVV10 was typically 30 to 50% narrower than HSE06's, which may itself be too wide.", "With spin–orbit coupling a gap in r²SCAN+rVV10 is usually too narrow, so it needn't be nearer the real one than the gap without."], "caution": "Some of these results are doubtful; see the notes after them.", "values": {"net_doping_per_cm3": [1e+18, 1e+19, 1e+20, 1e+21], "seebeck_coefficient_microvolt_per_K": {"300 K": [741, 543, 345, 150], "600 K": [785, 587, 388, 187], "900 K": [814, 616, 417, 217]}, "seebeck_coefficient_with_scattering_by_density_of_states_microvolt_per_K": {"300 K": [720, 522, 326, 148], "600 K": [788, 589, 391, 194], "900 K": [813, 614, 416, 216]}, "conductivity_over_relaxation_time_1e18_per_ohm_m_s": {"300 K": [0.0064, 0.064, 0.64, 5.9], "600 K": [0.0052, 0.052, 0.51, 4.8], "900 K": [0.0043, 0.043, 0.43, 4.1]}, "fermi_level_below_the_valence_band_top_eV": {"300 K": [-0.16, -0.11, -0.04, 0.03], "600 K": [-0.38, -0.26, -0.14, -0.01], "900 K": [-0.6, -0.42, -0.24, -0.05]}, "conductivity_mass_in_electron_masses": {"300 K": [4.4, 4.4, 4.4, 4.8], "600 K": [5.4, 5.4, 5.5, 5.8], "900 K": [6.5, 6.5, 6.5, 6.9]}, "seebeck_mass_in_electron_masses": {"300 K": [6.8, 6.8, 6.8, 6.1], "600 K": [4.8, 4.8, 4.7, 4.3], "900 K": [4.0, 4.0, 4.0, 3.7]}, "highest_power_factor_over_relaxation_time_1e10_W_per_m_K2_s": {"300 K": 14, "600 K": 17, "900 K": 19}, "doping_at_that_power_factor_per_cm3": {"300 K": 7e+20, "600 K": 1e+21, "900 K": 1e+21}, "seebeck_coefficient_at_that_power_factor_microvolt_per_K": {"300 K": 179, "600 K": 190, "900 K": 217}, "gap_of_these_bands_eV": 3.04}, "structure": {"cell": {"a": 9.824}, "sites": [["Rb", "8c", 0.25, 0.25, 0.25], ["Pt", "4a", 0, 0, 0], ["Cl", "24e", 0.2374, 0, 0]], "relaxed_in": "r²SCAN+rVV10", "starting_structure": "a measured one from the Crystallography Open Database"}, "ground_state": {"method": "r²SCAN+rVV10", "program": "dft", "energy_above_hull_meV_per_atom": 0, "magnetic_order": "none"}, "notes_on_the_results": {"notes": ["HSE06's levels were calculated at every k-point. A rough fit to them, from r²SCAN's bands, served only to choose the first of those k-points.", "The bands have a gap of 3.04 eV, against a gap of 1.91 eV in r²SCAN with spin–orbit coupling.", "Within 0.3 eV of their top, the valence bands have maxima at X (3 valleys), at Γ (one valley, shared by 2 bands, 0.23 eV lower), at a point near k = (0.5, 0, 0) (6 valleys, 0.25 eV lower) and at Γ (one valley, 0.30 eV lower). Here k is in the reciprocal axes of the conventional cell. Valleys with a barrier of under 15 meV between them count as one. Where two bands cross, the interpolation can make the crossing look like a valley.", "The sums count the calculated bands' states within 1.2 eV of the band edges, with BoltzTraP2's limit on the Fermi function's argument (fd._FD_XMAX) set to 60. For the second set, our script finds the mean squared velocity at each energy in bins of 0.005 meV, on up to eight randomly shifted k-meshes.", "BoltzTraP2 interpolated the bands from 35 k-points that symmetry leaves distinct, and misses further points near the edges by about 1 meV. As a check, the sums were repeated with those further points in the interpolation, with other random shifts. That changes the given tables of Seebeck coefficients and conductivities by 1% or less, with a coefficient's size taken as at least 86 μV/K and at most 500.", "The highest power factor is sought among the dopings of 10¹⁷ to 10²¹ per cm³ that give the coefficient the carriers' own sign, and leave the Fermi level within 0.5 eV of the gap. At 900 K it is still rising at one of those limits."]}, "run_times": {"this_property": ["r²SCAN single point, 2 runs (9 atoms): 5 s (4×4×4 k-mesh) and 9 s (6×6×6 k-mesh) on 4 vCPUs (AMD EPYC).", "r²SCAN single point with band energies, 2 runs (9 atoms, 4×4×4 k-mesh): 6 s (bands at 3 k-points) and 9 s (bands at 20 k-points) on 4 vCPUs (AMD EPYC).", "r²SCAN+SOC single point with band energies, 2 runs (9 atoms, 4×4×4 k-mesh): 8 s (bands at 16 k-points) and 13 s (bands at 40 k-points) on 16 vCPUs (AMD EPYC).", "r²SCAN+SOC single point with band energies, 2 runs (9 atoms, 4×4×4 k-mesh, bands at 3 k-points): 12 s each on 4 vCPUs (AMD EPYC).", "Gaussian-process model of a hybrid's correction to the bands, 4 runs: 1 s each on 4 vCPUs, summing to 4 s.", "HSE06+SOC single point with band energies, 3 runs (9 atoms, 16 k-points, light settings): from 28 s (bands at 3 k-points) to 91 s (bands at 28 k-points) on 16 vCPUs (AMD EPYC), summing to 2.5 min.", "HSE06+SOC single point with band energies (9 atoms, 16 k-points, bands at 59 k-points, light settings): 13 min on 16 vCPUs (Intel Xeon).", "BoltzTraP2, band interpolation and Boltzmann transport, 2 runs (9 atoms, 14 bands): 30 s (35 irreducible k-points) and 39 s (59 irreducible k-points) on 4 vCPUs (AMD EPYC).", "BoltzTraP2, band interpolation and search for valleys (9 atoms, 14 bands, 35 irreducible k-points): 4 s on 4 vCPUs (AMD EPYC).", "Together these used 4.4 vCPU-hours."]}}